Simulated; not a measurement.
{"series": "Responses to fields and strains: Fluorite oxides with 2 Ti on cation sites, in a cell of 32 formula units, as a (111) film at +1% strain", "what_changes": "the host", "about": "These values are gathered from the members' own records, and the series may have further members that aren't given here. A pair of members is compared in the methods that have both. The methods disagree on it if two put it in opposite orders, each by more than any stated margin, and it's otherwise too close to tell if one is within that margin. Signs are counted likewise. A percentage is null where the mean size is within the margin. Agreement between methods doesn't show that they're right.", "quantities": [{"quantity": "the polar phase's static permittivity normal to the film", "methods_and_checks": ["DFT, for one domain at 0 K, from structures that the learned potential PET-MAD proposed. Each functional has its own relaxations. Against measurements, the static permittivity of stress-free cells in r²SCAN+rVV10 had errors of −31 to +145% (8 values) in HfO2 and its alloys and −11 to +27% (6 values) in ZrO2 and its alloys."], "members": [{"member": "Hf0.5Zr0.5O2", "r²SCAN+rVV10": 25.3, "r²SCAN": 26.4, "PBEsol": 26.7, "LDA": 24.8}, {"member": "HfO2", "r²SCAN+rVV10": 23.0, "r²SCAN": 24.0, "PBEsol": 24.5, "LDA": 22.9}, {"member": "ZrO2", "r²SCAN+rVV10": 27.8, "r²SCAN": 29.1, "PBEsol": 29.2, "LDA": 26.9}], "agreement": {"margin": 0.3, "all methods": {"on_each_member's_sign": {"agree": 3, "disagree": 0}, "on_each_pair's_order": {"agree": 3, "disagree": 0}}, "r²SCAN against r²SCAN+rVV10": {"on_each_member's_sign": {"agree": 3, "disagree": 0}, "on_each_pair's_order": {"agree": 3, "disagree": 0}, "mean_difference": 1.13, "mean_absolute_difference_as_percent_of_the_mean_size": 4.5, "mean_absolute_difference_in_changes_between_members_as_percent_of_their_mean_size": 6.3}, "PBEsol against r²SCAN+rVV10": {"on_each_member's_sign": {"agree": 3, "disagree": 0}, "on_each_pair's_order": {"agree": 3, "disagree": 0}, "mean_difference": 1.43, "mean_absolute_difference_as_percent_of_the_mean_size": 5.7, "mean_absolute_difference_in_changes_between_members_as_percent_of_their_mean_size": 2.1}, "LDA against r²SCAN+rVV10": {"on_each_member's_sign": {"agree": 3, "disagree": 0}, "on_each_pair's_order": {"agree": 3, "disagree": 0}, "mean_difference": -0.5, "mean_absolute_difference_as_percent_of_the_mean_size": 2.0, "mean_absolute_difference_in_changes_between_members_as_percent_of_their_mean_size": 16.7}}}, {"quantity": "the polar phase's e33, in C/m²", "methods_and_checks": ["DFT, for one domain at 0 K, from structures that the learned potential PET-MAD proposed. Each functional has its own relaxations. Signs are for an axis along the polarisation, as counted from the fluorite structure. This quantity wasn't checked against measurements in HfO2 or ZrO2."], "members": [{"member": "Hf0.5Zr0.5O2", "r²SCAN+rVV10": -1.98, "r²SCAN": -1.77, "PBEsol": -1.89, "LDA": -1.83}, {"member": "HfO2", "r²SCAN+rVV10": -1.83, "r²SCAN": -1.76, "PBEsol": -1.76, "LDA": -1.61}, {"member": "ZrO2", "r²SCAN+rVV10": -2.07, "r²SCAN": -1.78, "PBEsol": -1.98, "LDA": -2.2}], "agreement": {"margin": 0.015, "all methods": {"on_each_member's_sign": {"agree": 3, "disagree": 0}, "on_each_pair's_order": {"agree": 1, "disagree": 0, "too_close_to_tell": 2}}, "r²SCAN against r²SCAN+rVV10": {"on_each_member's_sign": {"agree": 3, "disagree": 0}, "on_each_pair's_order": {"agree": 1, "disagree": 0, "too_close_to_tell": 2}, "mean_difference": 0.19, "mean_absolute_difference_as_percent_of_the_mean_size": 9.7, "mean_absolute_difference_in_changes_between_members_as_percent_of_their_mean_size": 91.7}, "PBEsol against r²SCAN+rVV10": {"on_each_member's_sign": {"agree": 3, "disagree": 0}, "on_each_pair's_order": {"agree": 3, "disagree": 0}, "mean_difference": 0.0833, "mean_absolute_difference_as_percent_of_the_mean_size": 4.3, "mean_absolute_difference_in_changes_between_members_as_percent_of_their_mean_size": 8.3}, "LDA against r²SCAN+rVV10": {"on_each_member's_sign": {"agree": 3, "disagree": 0}, "on_each_pair's_order": {"agree": 3, "disagree": 0}, "mean_difference": 0.08, "mean_absolute_difference_as_percent_of_the_mean_size": 8.5, "mean_absolute_difference_in_changes_between_members_as_percent_of_their_mean_size": 145.8}}}, {"quantity": "the polar phase's d33 with its plane clamped, in pm/V", "methods_and_checks": ["DFT, for one domain at 0 K, from structures that the learned potential PET-MAD proposed. Each functional has its own relaxations. Signs are for an axis along the polarisation, as counted from the fluorite structure. This quantity wasn't checked against measurements in HfO2 or ZrO2."], "members": [{"member": "Hf0.5Zr0.5O2", "r²SCAN+rVV10": -2.04, "r²SCAN": -2.53, "PBEsol": -1.66, "LDA": -0.87}, {"member": "HfO2", "r²SCAN+rVV10": -1.44, "r²SCAN": -2.12, "PBEsol": -1.19, "LDA": -0.59}, {"member": "ZrO2", "r²SCAN+rVV10": -1.97, "r²SCAN": -2.14, "PBEsol": -1.59, "LDA": -0.81}], "agreement": {"margin": 0.05, "all methods": {"on_each_member's_sign": {"agree": 3, "disagree": 0}, "on_each_pair's_order": {"agree": 2, "disagree": 0, "too_close_to_tell": 1}}, "r²SCAN against r²SCAN+rVV10": {"on_each_member's_sign": {"agree": 3, "disagree": 0}, "on_each_pair's_order": {"agree": 2, "disagree": 0, "too_close_to_tell": 1}, "mean_difference": -0.447, "mean_absolute_difference_as_percent_of_the_mean_size": 24.6, "mean_absolute_difference_in_changes_between_members_as_percent_of_their_mean_size": 85.0}, "PBEsol against r²SCAN+rVV10": {"on_each_member's_sign": {"agree": 3, "disagree": 0}, "on_each_pair's_order": {"agree": 3, "disagree": 0}, "mean_difference": 0.337, "mean_absolute_difference_as_percent_of_the_mean_size": 18.5, "mean_absolute_difference_in_changes_between_members_as_percent_of_their_mean_size": 21.7}, "LDA against r²SCAN+rVV10": {"on_each_member's_sign": {"agree": 3, "disagree": 0}, "on_each_pair's_order": {"agree": 3, "disagree": 0}, "mean_difference": 1.06, "mean_absolute_difference_as_percent_of_the_mean_size": 58.3, "mean_absolute_difference_in_changes_between_members_as_percent_of_their_mean_size": 53.3}}}, {"quantity": "the tetragonal phase's static permittivity normal to the film, with its fourfold axis at about 55° to the film's normal", "methods_and_checks": ["DFT, for one domain at 0 K, from structures that the learned potential PET-MAD proposed. Each functional has its own relaxations. Against measurements, the static permittivity of stress-free cells in r²SCAN+rVV10 had errors of −31 to +145% (8 values) in HfO2 and its alloys and −11 to +27% (6 values) in ZrO2 and its alloys."], "members": [{"member": "Hf0.5Zr0.5O2", "note": "In r²SCAN+rVV10, r²SCAN and PBEsol the tetragonal cell has distorted with the cell's own period, and only 43 to 73% of the Hf and Zr that could have eight bonds keep them. That can halve its permittivity.", "r²SCAN+rVV10": 54.0, "r²SCAN": 62.2, "PBEsol": 57.0, "LDA": 39.1}, {"member": "HfO2", "note": "In every method the tetragonal cell has distorted with the cell's own period, and only 40 to 77% of the Hf and Zr that could have eight bonds keep them. That can halve its permittivity.", "r²SCAN+rVV10": 61.8, "r²SCAN": 65.6, "PBEsol": 56.9, "LDA": 42.9}, {"member": "ZrO2", "note": "In r²SCAN and PBEsol the tetragonal cell has distorted with the cell's own period, and only 73% of the Hf and Zr that could have eight bonds keep them. That can halve its permittivity. The other methods are in a less distorted form.", "r²SCAN+rVV10": 38.9, "r²SCAN": 41.4, "PBEsol": 40.1, "LDA": 36.7}], "agreement": {"margin": 0.4, "all methods": {"on_each_member's_sign": {"agree": 3, "disagree": 0}, "on_each_pair's_order": {"agree": 2, "disagree": 0, "too_close_to_tell": 1}}, "r²SCAN against r²SCAN+rVV10": {"on_each_member's_sign": {"agree": 3, "disagree": 0}, "on_each_pair's_order": {"agree": 3, "disagree": 0}, "mean_difference": 4.83, "mean_absolute_difference_as_percent_of_the_mean_size": 9.4, "mean_absolute_difference_in_changes_between_members_as_percent_of_their_mean_size": 24.9}, "PBEsol against r²SCAN+rVV10": {"on_each_member's_sign": {"agree": 3, "disagree": 0}, "on_each_pair's_order": {"agree": 2, "disagree": 0, "too_close_to_tell": 1}, "mean_difference": -0.233, "mean_absolute_difference_as_percent_of_the_mean_size": 5.9, "mean_absolute_difference_in_changes_between_members_as_percent_of_their_mean_size": 34.5}, "LDA against r²SCAN+rVV10": {"on_each_member's_sign": {"agree": 3, "disagree": 0}, "on_each_pair's_order": {"agree": 3, "disagree": 0}, "mean_difference": -12.0, "mean_absolute_difference_as_percent_of_the_mean_size": 23.3, "mean_absolute_difference_in_changes_between_members_as_percent_of_their_mean_size": 72.9}}}, {"quantity": "the monoclinic phase's static permittivity normal to the film, with its long axis (when stress-free) at about 55° to the film's normal, its twofold axis at about 55° to the film's normal and the normal within its obtuse angle", "methods_and_checks": ["DFT, for one domain at 0 K, from structures that the learned potential PET-MAD proposed. Each functional has its own relaxations. Against measurements, the static permittivity of stress-free cells in r²SCAN+rVV10 had errors of −31 to +145% (8 values) in HfO2 and its alloys and −11 to +27% (6 values) in ZrO2 and its alloys."], "members": [{"member": "Hf0.5Zr0.5O2", "r²SCAN+rVV10": 22.8, "r²SCAN": 23.2, "PBEsol": 23.5, "LDA": 22.1}, {"member": "ZrO2", "r²SCAN+rVV10": 24.5, "r²SCAN": 24.9, "PBEsol": 25.1, "LDA": 23.4}], "agreement": {"margin": 0.2, "all methods": {"on_each_member's_sign": {"agree": 2, "disagree": 0}, "on_each_pair's_order": {"agree": 1, "disagree": 0}}, "r²SCAN against r²SCAN+rVV10": {"on_each_member's_sign": {"agree": 2, "disagree": 0}, "on_each_pair's_order": {"agree": 1, "disagree": 0}, "mean_difference": 0.4, "mean_absolute_difference_as_percent_of_the_mean_size": 1.7, "mean_absolute_difference_in_changes_between_members_as_percent_of_their_mean_size": 0.0}, "PBEsol against r²SCAN+rVV10": {"on_each_member's_sign": {"agree": 2, "disagree": 0}, "on_each_pair's_order": {"agree": 1, "disagree": 0}, "mean_difference": 0.65, "mean_absolute_difference_as_percent_of_the_mean_size": 2.7, "mean_absolute_difference_in_changes_between_members_as_percent_of_their_mean_size": 5.9}, "LDA against r²SCAN+rVV10": {"on_each_member's_sign": {"agree": 2, "disagree": 0}, "on_each_pair's_order": {"agree": 1, "disagree": 0}, "mean_difference": -0.9, "mean_absolute_difference_as_percent_of_the_mean_size": 3.8, "mean_absolute_difference_in_changes_between_members_as_percent_of_their_mean_size": 23.5}}}]}